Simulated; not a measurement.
{"formula": "Ca3Si2As4", "space_group": "C2/c", "property": "spin–orbit splittings at the band edges", "method": {"name": "r²SCAN with spin–orbit coupling", "program": "dft", "known_error": "In our tests on 11 semiconductors with no atom heavier than tellurium, r²SCAN's split-off energies were typically 5% under the measured ones (in Carrier and Wei, arXiv:cond-mat/0403409), while its gaps are usually too narrow, and its spin splittings have had only one test against measurement (Sakano et al., arXiv:1205.3005)."}, "notes": ["The bands, and so the gap, were made self-consistent with spin–orbit coupling, with no atom moved.", "The crystal has an inversion, which with time reversal keeps every level twofold, so no band's spins are split.", "The remaining notes are on the crystal's structure and ground state.", "The gap in r²SCAN is typically 20 to 30% too narrow, by our tests."], "structure": {"cell": {"a": 8.896, "b": 16.271, "c": 7.102, "beta": 122.57}, "sites": [["Ca", "4e", 0, 0.0595, 0.25], ["Ca", "4e", 0, 0.5639, 0.25], ["Ca", "4e", 0, 0.8166, 0.25], ["Si", "8f", 0.1549, 0.3223, 0.3453], ["As", "8f", 0.2471, 0.1953, 0.2697], ["As", "8f", 0.2495, 0.4379, 0.2496]], "relaxed_in": "r²SCAN", "starting_structure": "a calculated one from the Open Quantum Materials Database"}, "values": {"r²SCAN_gap_without_the_coupling_eV": 1.13, "r²SCAN_gap_with_the_coupling_eV": 1.11, "valence_top_at": "Γ", "conduction_bottom_at": "Γ", "valence_spin_splitting_meV": 0, "valence_spin_splitting_coefficient_α_eV_Å": 0, "conduction_spin_splitting_meV": 0, "conduction_spin_splitting_coefficient_α_eV_Å": 0}, "ground_state": {"method": "r²SCAN", "program": "dft", "energy_above_hull_meV_per_atom": 9, "magnetic_order": "none"}, "notes_on_the_results": {"notes": ["Without the coupling, neither edge is a threefold level that lies clear of the other bands, so no split-off energy is given.", "The remaining notes are on the crystal's structure and ground state.", "The crystal lies 9 meV per atom above another structure of this formula, a measured one (COD 1528464) in space group P2_1/c."]}, "run_times": {"this_property": ["r²SCAN+SOC single point with band energies (18 atoms, 24 k-points, with a search for the band edges over many further k-points): 20 s on 16 vCPUs (AMD EPYC)."]}}